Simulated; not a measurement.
{"title": "the first reaction of H₂O₂ near the Si–Si back bond of (*Si)₂(*SiH)Si(OH), on Si(100)-(2×1), with one H on each dimer atom", "sort": "an etchant's first reaction at a bond", "process": "chemical etching, by neutral molecules or atoms in a vacuum, with no ions, light or solvent", "equation": "the surface + H₂O₂(g) → H₂O (near the surface, with no covalent bond to it) + O (on the site's own Si49 and its neighbour Si52), with the surface's Si49–Si52 parted", "notation": "A star marks an atom that is bound to the rest of the solid, a dot a dangling bond, and (g) one molecule or atom in the gas.", "surface": "Si(100)-(2×1), with one H on each dimer atom. On the reacting Si atom, OH took the place of H.", "molecules": ["H₂O₂, hydrogen peroxide"], "method": {"slab": "The slab was cut from the bulk crystal, with 7 atomic layers and an H-capped back. The lowest 2 layers and their H are held. For this record DFT relaxed all but the 32 held atoms of the slab's 81 (Si₅₆H₂₄O), in a periodic cell of 10.87 by 10.87 Å at 90° (1.18 nm²) that is 27.5 Å high. The cell's sides and the held atoms' places were set beforehand, with our DFT code, another plane-wave PAW code.", "dft": "Plane-wave PAW DFT in VASP 6.6.1, with a cutoff of 500 eV, a 2×2 mesh of k-points shifted from Γ by 0.5 and 0.5 of a step, Gaussian smearing of 0.01 eV and a dipole correction. Each gas is one molecule in a box, at the same cutoff. The PAW datasets are VASP's H_GW, O_GW_new and Si, whose projectors are applied in real space on slabs. Structures were converged on r²SCAN+rVV10's own forces, to 0.03 eV/Å unless a doubt says otherwise, by our optimiser, in which a learned potential only chooses the next point. Each energy is then a single point from a fresh start, with its total moment held at a whole number. Where a closed shell on a slab had orbitals that polarise easily, or a narrow gap, a start with opposed moments was tried too, and a triplet if that won, if the gap was narrow or, in r²SCAN+rVV10, if one atom had filled and empty levels close together. A molecule with a small gap was tried at other total moments. Other methods began from r²SCAN+rVV10's moments, and on a slab kept an open shell's total. The lowest state is given, and that search can miss a lower one. The values in HSE06-D3(BJ), rev-vdW-DF2 and RPBE are such single points on r²SCAN+rVV10's structures, and not those methods' own minima or saddles. RPBE has no dispersion term, so can put a state that dispersion binds, as it does a large adsorbed molecule, far too high. The values on a finer k-mesh are single points on the same structures. Short launches in RPBE start each run, seed its spins, and print the charges of r²SCAN+rVV10's orbitals, which they then hold still. Their energies and forces, of which VASP can warn, aren't used. HSE06's exact exchange is on VASP's coarser grid (PRECFOCK = Fast), which by an estimate puts about 1% of such cases off by 0.02 to 0.05 eV, or over 10% of a small value.", "search": "Paths were searched with the potential PET-MAD (PET-MAD-S 1.6, learned from r²SCAN without spin), with D3(BJ) added. From 5 choices of reacting atoms it relaxed 104 poses with the bonds half made, tried to climb from 18 of them to saddles, and drove the bonds from 10 other starts, and found 16 paths, repeats included. The choices were of these sorts: end on; side on. 6 of the lowest paths were then tried in DFT. Each saddle has a negative curvature in DFT, and was followed down on both sides. A lower path, or another reaction altogether, may exist. Any barrier between the gas and the path's start wasn't searched for in DFT. Beside those counts, a second search from 40 new starts, with another learned potential, offered DFT no further path. Paths that begin after some other reaction were refused. ", "zero_point_terms": "They are harmonic, from the vibrations of 13 atoms at and around the reacting bonds, with all the others held. DFT's are from central differences of 0.03 Å, which soften the turning of an X–H, so that a free H₂'s or HF's reads up to about 200i cm⁻¹. "}, "known_errors": ["Where 17 saddles from the same search were set against experiments, mostly for small molecules on silicon and metals, r²SCAN+rVV10's energy from the gas was off by 0.38 eV on average (70% of their mean size), and too low in 16. Against seven measured activation energies of eliminations from silanes, halodisilanes and germanes in the gas, r²SCAN+rVV10 with zero-point terms was off by 0.18 eV on average (8%), and missed our mark on the changes between like reactions (0.28 eV off, or about 100% of their mean size). On those molecules ωB97M-V (7%) and CCSD(T) (5%) met our marks. The highest step of one atom's removal didn't predict the measured activation energies of eight whole etches of Si and SiO₂, and missed our mark. Three of those, all by halogens or their atoms, had a stage for which no path to a stable product was found, and the other five were off by 0.8 eV on average (about 80%). These checks, and any counts of repeated searches, are from calculations in our DFT code, another code. The quickest 26 of 28 steps that were searched afresh in both codes had the same sort of outcome, though in one a search found only a part of the path. Their r²SCAN+rVV10 barriers and other energies differed by a mean 0.018 eV (under 2%), and by at most 0.05 eV but for two reaction energies (0.13 and 0.28 eV), whose searches probably found different products. The other 2 weren't compared.", "In a random 44 steps with a whole barrier, a harder search from another seed moved that by a mean 0.04 eV (3%), and lowered no highest saddle by over 0.05 eV, but in two it found only a barrier 0.3 or 0.5 eV (5 or 48%) higher. Of eight with a partial or stray path, it lowered one by 1.05 eV (75% of those barriers' mean). Of 11 with no barrier, it gave a saddle in one. ", "Energies are electronic ones, extrapolated to no smearing, with no zero-point, thermal or entropy terms and no spin–orbit coupling. They hold for this slab and coverage, and the slab's size wasn't varied for this case.", "Only this bond was searched, so the etchant may react more easily at another. "], "doubts": ["This is the flat monohydride, whereas a wafer that was last cleaned in HF is rougher and richer in H.", "Some of these results are doubtful; see the notes after them."], "reacting_bonds": {"mechanism_searched": "A search for the cleavage of just this bond found no path from the whole etchant and surface. So this one asked only for one O–O bond's parting beside it, and the equation tells what followed.", "bonds_to_break": ["O82–O83"], "other_pairs_that_may_bond_or_part": ["Si49–Si52", "Si49–O82", "Si52–O82", "O82–H84", "O83–H84"]}, "outcome": "One saddle was found on the path. ", "values": [{"quantity": "barrier", "definition": "The energy of the saddle less that of the adsorbed complex. The path itself starts 0.09 eV above the latter, and no barrier between those two was calculated.", "eV": {"r²SCAN+rVV10": 0.7, "HSE06-D3(BJ)": 1.08, "rev-vdW-DF2": 0.57, "RPBE": 0.72, "r²SCAN+rVV10 on a finer k-mesh": 0.7}, "agreement": "The slab's 3 methods with dispersion span 0.51 eV, or 73% of r²SCAN+rVV10's value.", "zero_point_term_to_add_eV": {"r²SCAN+rVV10": -0.05}}, {"quantity": "saddle's energy from the gas", "definition": "The energy of the saddle less that of the reactants apart. It's negative where the saddle lies below the gas's level.", "eV": {"r²SCAN+rVV10": 0.18, "HSE06-D3(BJ)": 0.62, "rev-vdW-DF2": 0.09, "RPBE": 0.69, "r²SCAN+rVV10 on a finer k-mesh": 0.18}, "agreement": "The slab's 3 methods with dispersion agree on the sign, and span 0.53 eV, or 294% of r²SCAN+rVV10's value. RPBE, without dispersion, has the same sign as r²SCAN+rVV10.", "zero_point_term_to_add_eV": {"r²SCAN+rVV10": 0.02}}, {"quantity": "reverse barrier", "definition": "The energy of the saddle less that of the path's end.", "eV": {"r²SCAN+rVV10": 5.98, "HSE06-D3(BJ)": 6.23, "rev-vdW-DF2": 5.51, "RPBE": 5.49, "r²SCAN+rVV10 on a finer k-mesh": 5.98}, "agreement": "The slab's 3 methods with dispersion span 0.72 eV, or 12% of r²SCAN+rVV10's value.", "zero_point_term_to_add_eV": {"r²SCAN+rVV10": -0.04}}, {"quantity": "adsorption energy", "definition": "The energy of the adsorbed complex less that of the reactants apart. It's negative where the gas binds, before it reacts. Only places near the reacting sites were searched.", "eV": {"r²SCAN+rVV10": -0.52, "HSE06-D3(BJ)": -0.46, "rev-vdW-DF2": -0.48, "RPBE": -0.03, "r²SCAN+rVV10 on a finer k-mesh": -0.52}, "agreement": "The slab's 3 methods with dispersion agree on the sign, and span 0.06 eV, or 12% of r²SCAN+rVV10's value.", "zero_point_term_to_add_eV": {"r²SCAN+rVV10": 0.07}}, {"quantity": "reaction energy", "definition": "The energy of the path's end less that of the reactants apart. It's negative where the step releases energy. The product is the minimum in which this path ends, and may not be the lowest.", "eV": {"r²SCAN+rVV10": -5.8, "HSE06-D3(BJ)": -5.61, "rev-vdW-DF2": -5.42, "RPBE": -4.81, "r²SCAN+rVV10 on a finer k-mesh": -5.8}, "agreement": "The slab's 3 methods with dispersion agree on the sign, and span 0.38 eV, or 7% of r²SCAN+rVV10's value. RPBE, without dispersion, has the same sign as r²SCAN+rVV10.", "zero_point_term_to_add_eV": {"r²SCAN+rVV10": 0.06}}], "rate_constants": {"about": "log₁₀ of rates in s⁻¹ over one saddle at one site, by harmonic transition-state theory. Each takes its method's energies, and r²SCAN+rVV10's quantum vibrations of the atoms that the zero-point terms cover, with those under 50 cm⁻¹ raised to that. The spread is that of the methods with dispersion. It isn't the whole error, since tunnelling, other paths, anharmonic motion and the other atoms' entropy are left out. None is given where a barrier is too low for the theory, or from a molecule that the method binds by under 3kT. They haven't been checked against measurements, and aren't rates of growth or etching.", "tables": [{"of": "From the gas over the saddle. It's for a free site and an ideal gas at 1 Torr, and holds while adsorbed molecules mostly desorb again. None is given where they would mostly fill the site.", "rates": [{"celsius": 25, "log10_per_second": {"r²SCAN+rVV10": -2.1, "HSE06-D3(BJ)": -9.5, "rev-vdW-DF2": -0.7, "RPBE": -10.7}, "spread_in_decades": 8.8}, {"celsius": 250, "log10_per_second": {"r²SCAN+rVV10": -0.6, "HSE06-D3(BJ)": -4.8, "rev-vdW-DF2": 0.2, "RPBE": -5.5}, "spread_in_decades": 5.0}, {"celsius": 600, "log10_per_second": {"r²SCAN+rVV10": 0.4, "HSE06-D3(BJ)": -2.1, "rev-vdW-DF2": 0.9, "RPBE": -2.5}, "spread_in_decades": 3.0}]}, {"of": "From the adsorbed complex over the saddle. The molecule can desorb instead, so this doesn't rank gases by how readily they react.", "rates": [{"celsius": 25, "log10_per_second": {"r²SCAN+rVV10": 1.1, "HSE06-D3(BJ)": -5.4, "rev-vdW-DF2": 3.2, "RPBE": null}, "spread_in_decades": 8.6}, {"celsius": 250, "log10_per_second": {"r²SCAN+rVV10": 5.9, "HSE06-D3(BJ)": 2.2, "rev-vdW-DF2": 7.1, "RPBE": null}, "spread_in_decades": 4.9}, {"celsius": 600, "log10_per_second": {"r²SCAN+rVV10": 8.5, "HSE06-D3(BJ)": 6.3, "rev-vdW-DF2": 9.2, "RPBE": null}, "spread_in_decades": 2.9}]}, {"of": "Backwards from the path's end over the saddle.", "rates": [{"celsius": 25, "log10_per_second": {"r²SCAN+rVV10": -88.2, "HSE06-D3(BJ)": -92.4, "rev-vdW-DF2": -80.4, "RPBE": -80.0}, "spread_in_decades": 12.0}, {"celsius": 250, "log10_per_second": {"r²SCAN+rVV10": -45.1, "HSE06-D3(BJ)": -47.5, "rev-vdW-DF2": -40.6, "RPBE": -40.4}, "spread_in_decades": 6.9}, {"celsius": 600, "log10_per_second": {"r²SCAN+rVV10": -22.1, "HSE06-D3(BJ)": -23.6, "rev-vdW-DF2": -19.4, "RPBE": -19.3}, "spread_in_decades": 4.2}]}]}, "states": {"about": "All of these are r²SCAN+rVV10's, unless a key names another method. An atom's number is its place in the cell, and a bonded neighbour is any atom within about 1.3 times the sum of the covalent radii, which at a saddle can be a mere contact. Energies count from the surface before the step, with any arriving gas far away. An imaginary wavenumber is from DFT's curvature along a direction that the optimiser's model gave, so its size is roughly a lower limit. Stiff vibrations are the harmonic ones above 1300 cm⁻¹, of the atoms around the reacting bonds alone. A slab's gap and edges are those of the whole thin slab at its k-points, surface states and underside included, so they aren't the material's own. Those points omit Γ, so they can overstate even the slab's gap, and serve only to compare states. Where a molecule has no bound empty level, its LUMO is a state of its box. The dipole is the whole cell's, and is positive where its positive end is on top. Bader's charges are left out where their basins were doubtful, and on a slab with covalent bonds between like atoms, where their signs can mislead. Hirshfeld's are on another scale, and are usually several times smaller. ", "in_order": [{"state": "the surface before the step", "is": "a minimum", "lengths_Å": {"Si49–Si52": 2.42}, "stiff_vibrations_per_cm": [2146, 3816], "bonded_neighbours_Å": {"Si49": "O80 1.66, Si41 2.35, Si48 2.36, Si52 2.42", "Si52": "H75 1.49, Si43 2.35, Si44 2.35, Si49 2.42"}, "hirshfeld_charges_e": {"Si49": 0.17, "Si52": 0.06}, "gap_eV": {"r²SCAN+rVV10": 1.66, "HSE06-D3(BJ)": 2.09}, "band_edges_from_the_vacuum_eV": {"r²SCAN+rVV10": {"highest_filled": -5.13, "lowest_empty": -3.48}, "HSE06-D3(BJ)": {"highest_filled": -5.39, "lowest_empty": -3.3}}, "dipole_e_Å": 0.11}, {"state": "the arriving gas", "is": "a molecule of H₂O₂", "lengths_Å": {"O82–O83": 1.45, "O82–H84": 0.97, "O83–H84": 1.88}, "stiff_vibrations_per_cm": [1326, 1430, 3721, 3733], "bonded_neighbours_Å": {"O82": "H84 0.97, O83 1.45", "O83": "H85 0.97, O82 1.45", "H84": "O82 0.97"}, "hirshfeld_charges_e": {"O82": -0.16, "O83": -0.16, "H84": 0.16}, "homo_lumo_gap_eV": {"r²SCAN+rVV10": 5.91, "HSE06-D3(BJ)": 7.35}}, {"state": "the adsorbed complex", "is": "a minimum off the path, the lowest that was found with the gas whole, which may lie at another site", "energy_eV": -0.52, "lengths_Å": {"O82–O83": 1.45, "O82–H84": 0.97, "O83–H84": 1.88, "O83–H81": 1.85, "H85–H79": 1.83}, "stiff_vibrations_per_cm": [1350, 1413, 2158, 3531, 3580, 3625], "bonded_neighbours_Å": {"H79": "Si56 1.50", "H81": "O80 0.98", "O82": "H84 0.97, O83 1.45", "O83": "H85 0.98, O82 1.45", "H84": "O82 0.97", "H85": "O83 0.98"}, "hirshfeld_charges_e": {"H79": -0.07, "H81": 0.12, "O82": -0.13, "O83": -0.09, "H84": 0.14, "H85": 0.13}, "gap_eV": {"r²SCAN+rVV10": 1.65, "HSE06-D3(BJ)": 2.08}, "dipole_e_Å": -0.09}, {"state": "the path's start", "is": "a minimum", "energy_eV": -0.43, "lengths_Å": {"O82–O83": 1.45, "Si49–Si52": 2.42, "Si49–O82": 3.44, "Si52–O82": 3.39, "O82–H84": 0.97, "O83–H84": 1.89}}, {"state": "the saddle", "is": "a saddle", "energy_eV": 0.18, "lengths_Å": {"O82–O83": 1.69, "Si49–Si52": 2.62, "Si49–O82": 1.92, "Si52–O82": 2.62, "O82–H84": 0.97, "O83–H84": 2.01}, "imaginary_wavenumber_per_cm": 347, "stiff_vibrations_per_cm": [2106, 3617, 3681, 3813], "bonded_neighbours_Å": {"Si49": "O80 1.69, O82 1.92, Si41 2.37, Si48 2.43, Si52 2.62", "Si52": "H75 1.50, Si43 2.35, Si44 2.35, Si49 2.62", "O82": "H84 0.97, Si49 1.92", "O83": "H85 0.98", "H84": "O82 0.97"}, "hirshfeld_charges_e": {"Si49": 0.2, "Si52": 0.07, "O82": -0.08, "O83": -0.19, "H84": 0.17}, "gap_eV": {"r²SCAN+rVV10": 1.16, "HSE06-D3(BJ)": 1.71}, "dipole_e_Å": 0.0}, {"state": "the path's end", "is": "a minimum", "energy_eV": -5.8, "lengths_Å": {"O82–O83": 2.93, "Si49–Si52": 3.12, "Si49–O82": 1.66, "Si52–O82": 1.67, "O82–H84": 2.08, "O83–H84": 0.97}, "stiff_vibrations_per_cm": [1647, 2166, 3730, 3800, 3816], "bonded_neighbours_Å": {"Si49": "O80 1.65, O82 1.66, Si41 2.35, Si48 2.35", "Si52": "H75 1.49, O82 1.67, Si43 2.34, Si44 2.35", "O82": "Si49 1.66, Si52 1.67", "O83": "H85 0.96, H84 0.97", "H84": "O83 0.97"}, "hirshfeld_charges_e": {"Si49": 0.29, "Si52": 0.23, "O82": -0.29, "O83": -0.29, "H84": 0.12}, "gap_eV": {"r²SCAN+rVV10": 1.67, "HSE06-D3(BJ)": 2.11}, "dipole_e_Å": -0.06}]}, "structures": {"about": "Positions in Å of the reacting groups and the atoms that hold them, with the vacuum along +z. The minima and saddles are r²SCAN+rVV10's. The slab is periodic in its plane, so two bonded atoms may be printed a cell apart.", "the path's start": "Si41 4.16 6.73 13.75; Si43 4.01 1.43 13.71; Si44 6.72 4.15 13.74; Si48 1.43 4.00 13.68; Si49 3.20 4.92 14.92; Si52 4.92 3.22 14.94; H75 5.27 2.81 16.33; O80 2.67 5.36 16.46; O82 5.55 5.48 17.38; O83 4.59 6.10 18.28; H84 5.71 4.63 17.83; H85 3.78 5.94 17.76", "the saddle": "Si41 4.15 6.73 13.76; Si43 3.98 1.41 13.70; Si44 6.71 4.15 13.74; Si48 1.49 3.99 13.70; Si49 3.15 5.06 15.11; Si52 4.94 3.17 14.93; H75 5.39 2.66 16.26; O80 2.08 5.59 16.31; O82 4.46 5.19 16.52; O83 4.31 6.30 17.78; H84 4.43 4.42 17.10; H85 3.35 6.41 17.65", "the path's end": "Si41 4.15 6.76 13.74; Si43 4.02 1.39 13.70; Si44 6.75 4.15 13.73; Si48 1.40 4.01 13.71; Si49 2.97 5.17 15.00; Si52 5.17 2.96 15.01; H75 5.79 2.34 16.21; O80 2.33 5.95 16.31; O82 4.03 4.04 15.58; O83 5.21 5.76 17.64; H84 4.83 4.95 17.27; H85 4.46 6.35 17.69"}, "notes_on_the_results": {"doubts": ["Another proposed path, which might be lower, came to nothing in DFT. It reacted in another way first. That may be the path that is now given."]}, "run_times": ["relaxations with the learned potential PET-MAD and D3(BJ) (81 atoms): 51 s on 8 vCPUs (AMD EPYC).", "search for the step's paths with the learned potential PET-MAD and D3(BJ), 2 runs (85 atoms): 2,009 to 5,337 s each on 16 vCPUs (AMD EPYC).", "starts for a second search with the learned potential PET-MAD and D3(BJ), 2 runs (85 atoms): 192 to 348 s each on 8 vCPUs (AMD EPYC, Intel Xeon).", "searches for saddles and their ends with a learned potential, and not DFT, 2 runs (85 atoms): 179 to 258 s each on one shared H100.", "search for the lowest product with the learned potential PET-MAD and D3(BJ) (85 atoms): 376 s on 16 vCPUs (AMD EPYC).", "search for open lines to the bond with the learned potential PET-MAD and D3(BJ) (85 atoms): 776 s on 16 vCPUs (AMD EPYC).", "search for an intact product with the learned potential PET-MAD and D3(BJ) (85 atoms): 638 s on 16 vCPUs (AMD EPYC).", "single points of a molecule or a capped cluster in HSE06-D3(BJ), ωB97M-V, r²SCAN+rVV10, in a triple-zeta basis, in PySCF (4 atoms): 19 s on 8 vCPUs (Intel Xeon)."]}